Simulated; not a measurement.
{"formula": "NaYSn2Br8", "space_group": "P2/m", "property": "spin–orbit splittings at the band edges", "method": {"name": "r²SCAN with spin–orbit coupling", "program": "dft", "known_error": "In our tests on 11 semiconductors with no atom heavier than tellurium, r²SCAN's split-off energies were typically 5% under the measured ones (in Carrier and Wei, arXiv:cond-mat/0403409), while its gaps are usually too narrow, and its spin splittings have had only one test against measurement (Sakano et al., arXiv:1205.3005)."}, "notes": ["The bands, and so the gap, were made self-consistent with spin–orbit coupling, with no atom moved.", "The crystal has an inversion, which with time reversal keeps every level twofold, so no band's spins are split.", "Coordinates of k are in the reciprocal axes of the conventional cell.", "The remaining notes are on the crystal's structure and ground state.", "The gap of a halide in r²SCAN+rVV10 is typically 25 to 35% too narrow, by our tests."], "values": {"r²SCAN_gap_without_the_coupling_eV": 2.89, "r²SCAN_gap_with_the_coupling_eV": 2.82, "valence_top_at": "near k = (0.5, 0.33, 0)", "conduction_bottom_at": "zone-boundary point k = (0.5, 0, 0)", "valence_spin_splitting_meV": 0, "valence_spin_splitting_coefficient_α_eV_Å": 0, "conduction_spin_splitting_meV": 0, "conduction_spin_splitting_coefficient_α_eV_Å": 0}, "structure": {"cell": {"a": 6.612, "b": 8.498, "c": 7.056, "beta": 91.14}, "sites": [["Na", "1a", 0, 0, 0], ["Y", "1b", 0, 0.5, 0], ["Sn", "2l", 0.5, 0.2453, 0.5], ["Br", "2m", 0.2561, 0, 0.65], ["Br", "2n", 0.2224, 0.5, 0.6689], ["Br", "4o", 0.2466, 0.2585, 0.1453]], "relaxed_in": "r²SCAN+rVV10", "starting_structure": "a calculated one from the Alexandria database"}, "ground_state": {"method": "r²SCAN+rVV10", "program": "dft", "energy_above_hull_meV_per_atom": 37, "magnetic_order": "none"}, "notes_on_the_results": {"notes": ["Without the coupling, neither edge is a threefold level that lies clear of the other bands, so no split-off energy is given."]}, "run_times": {"this_property": ["r²SCAN single point, 2 runs (12 atoms): 13 s (24 k-points) and 27 s (96 k-points) on 4 vCPUs (Intel Xeon).", "r²SCAN single point with band energies (12 atoms, 24 k-points, bands at 69 k-points): 20 s on 16 vCPUs (Intel Xeon).", "r²SCAN single point with band energies (12 atoms, 24 k-points, bands at 32 k-points): 21 s on 4 vCPUs (Intel Xeon).", "r²SCAN+SOC single point with band energies (12 atoms, 24 k-points, with a search for the band edges over many further k-points): 14 s on 16 vCPUs (Intel Xeon).", "Together these used 13 vCPU-minutes."]}}